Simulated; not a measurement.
{"formula": "AlCrWO6", "space_group": "P-31c", "property": "magnetic ground state among collinear orders", "method": {"name": "r²SCAN+U (U = 1 eV on Cr and 3 eV on W)", "program": "dft", "known_error": "On oxides and halides with a U in our tests, it told rightly whether a magnet has a net moment or is an antiferromagnet in 158 of 184, missed measured ordered moments by 0.3 μB on average, and gave an order to 10 of 11 that really have none. Its competing phases and elements may have used any of our builds. Put on one zero, their energies agreed within 0.13 meV per atom in nine of ten, but about one magnetic run in fifty ended in another state."}, "notes": ["The moments are spins alone, and a site's is that within a sphere whose radius is about 0.4 of its atom's shortest bond.", "The values with spin–orbit coupling rest on a further run, with no atom moved and the spins started along c. All the others leave it out.", "In our tests on oxides, the gap in r²SCAN with a U missed measured ones by 0.5 eV on average, and was about as often too wide as too narrow."], "caution": "Some of these results are doubtful; see the notes after them.", "structure": {"cell": {"a": 4.891, "c": 8.639}, "sites": [["Al", "2c", "1/3", "2/3", 0.25], ["Cr", "2b", 0, 0, 0], ["W", "2d", "2/3", "1/3", 0.25], ["O", "12i", 0.0027, 0.3442, 0.1313]], "relaxed_in": "r²SCAN+U (U = 1 eV on Cr and 3 eV on W)", "starting_structure": "a calculated one from the Alexandria database"}, "values": {"magnetic_order": "antiferromagnetic", "kind_of_order_is_decided_in_this_method": true, "net_moment_μB_per_formula_unit": 0.0, "site_moments_μB": {"Cr": [2.48, -2.48]}, "with_spin_orbit": {"sizes_of_spin_moments_μB": {"Cr": 2.48}}, "without_it_on_the_same_k_points": {"sizes_of_spin_moments_μB": {"Cr": 2.48}}, "list_of_orders": [{"order": "the ground state's order (spins opposed in all of the Cr–Cr pairs at 4.32 Å and 2/3 at 4.89 Å)", "energy_meV_per_magnetic_atom": -3.0}, {"order": "spins opposed in all of the Cr–Cr pairs at 4.32 Å and none at 4.89 Å", "energy_meV_per_magnetic_atom": -2.8}, {"order": "spins opposed in half of the Cr–Cr pairs at 4.32 Å and none at 4.89 Å", "energy_meV_per_magnetic_atom": -1.4}, {"order": "spins opposed in half of the Cr–Cr pairs at 4.32 Å and 2/3 at 4.89 Å", "energy_meV_per_magnetic_atom": -0.6}, {"order": "parallel spins", "energy_meV_per_magnetic_atom": 0}]}, "ground_state": {"method": "r²SCAN+U", "program": "dft", "energy_above_hull_meV_per_atom": 91}, "notes_on_the_results": {"notes": ["By their coarse meshes of k-points, the list's energies can be several meV off.", "Spins are opposed in all of the Cr–Cr pairs at 4.32 Å and in 2/3 at 4.89 Å. The spins form alternating (102) layers, 3.0 Å apart.", "This is the lowest state found from eight collinear starts. The list's distances and energies, per Cr, are from rougher runs with fewer k-points, on the structure relaxed from parallel spins. With the full k-points, and relaxed only where that promised a gain, this state lies 3.0 meV per Cr below parallel spins. Relaxing this order promised next to no gain, so its structure is the one to which the parallel start relaxed. The list leaves out further states, from +1.9 up."]}}